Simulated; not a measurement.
{"formula": "FeCo5", "space_group": "C2/m", "property": "magnetic ground state among collinear orders", "method": {"name": "r²SCAN", "program": "dft", "known_error": "On metals of V to Ni other than oxides and halides in our tests, it told rightly whether a magnet has a net moment or is an antiferromagnet in 82 of 96, made strong magnets' net moments 14% too large on average, and gave moments to 13 of 22 that have no magnetic order. Its competing phases and elements may have used any of our builds. Put on one zero, their energies agreed within 0.13 meV per atom in nine of ten, but about one magnetic run in fifty ended in another state."}, "notes": ["The moments are spins alone, and a site's is that within a sphere whose radius is about 0.4 of its atom's shortest bond.", "A label such as Co1 counts that element's sites, in the structure's order.", "Moments that are too large can reverse the polarisation's sign, as they do in iron.", "r²SCAN puts the magnetic metals Cr, Fe and Co too low in energy beside many of their compounds, so one that has been made can seem unstable, most of all where that element is among its competing phases.", "In our tests r²SCAN made most magnetic metals' net moments too large, a few by over half. A weak moment can be several times too large, and even a large one may not be real."], "caution": "Some of these results are doubtful; see the notes after them.", "values": {"magnetic_order": "ferromagnetic", "kind_of_order_is_decided_in_this_method": true, "net_moment_μB_per_formula_unit": 12.42, "magnetisation_T": 2.17, "site_moments_μB": {"Fe": 2.99, "Co1": 2.09, "Co2": 2.0, "Co3": 2.02}, "spin_polarisation_at_fermi_level_percent": -65, "list_of_orders": [{"order": "parallel spins", "energy_meV_per_magnetic_atom": 0}, {"order": "spins opposed in half of the Co1–Co2 pairs at 2.42 Å, none of the Co2–Fe pairs at 2.43 Å, none of the Co1–Co3 pairs at 2.44 Å and half of the Co2–Co3 pairs at 2.45 Å", "energy_meV_per_magnetic_atom": 215}, {"order": "spins opposed in none of the Co1–Co2 pairs at 2.42 Å, none of the Co2–Fe pairs at 2.43 Å, none of the Co1–Co3 pairs at 2.44 Å and all of the Co2–Co3 pairs at 2.45 Å", "energy_meV_per_magnetic_atom": 228}, {"order": "Co opposed to Fe (spins opposed in none of the Co1–Co2 pairs at 2.42 Å, all of the Co2–Fe pairs at 2.43 Å, none of the Co1–Co3 pairs at 2.44 Å and none of the Co2–Co3 pairs at 2.45 Å)", "energy_meV_per_magnetic_atom": 308}, {"order": "spins opposed in all of the Co1–Co2 pairs at 2.42 Å, all of the Co2–Fe pairs at 2.43 Å, none of the Co1–Co3 pairs at 2.44 Å and all of the Co2–Co3 pairs at 2.45 Å", "energy_meV_per_magnetic_atom": 331}]}, "structure": {"cell": {"a": 8.895, "b": 2.808, "c": 5.632, "beta": 108.44}, "sites": [["Fe", "2a", 0, 0, 0], ["Co", "2c", 0, 0, 0.5], ["Co", "4i", 0.3355, 0, 0.6673], ["Co", "4i", 0.3335, 0, 0.1675]], "relaxed_in": "r²SCAN", "starting_structure": "a calculated one from the Alexandria database"}, "ground_state": {"method": "r²SCAN", "program": "dft", "energy_above_hull_meV_per_atom": 3}, "notes_on_the_results": {"notes": ["By their coarse meshes of k-points, the list's energies can be several meV off.", "The polarisation is averaged over about 0.1 eV, and is negative since it favours the minority spin.", "This is the lowest state found from 25 collinear starts. The list's distances and energies, per Fe or Co atom, are from rougher runs with fewer k-points, on the structure relaxed from parallel spins. With the two compared states relaxed and with the full k-points, the best other state lies 192 meV per Fe or Co atom higher. The list leaves out further states, from +331 up."]}}